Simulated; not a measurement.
{"formula": "CaN2", "space_group": "I4/mmm", "property": "surface energy and work function", "of": {"face": "(1 0 1)", "termination": "half a plane of N, with half a plane of N at 0.65 Å and Ca at 1.87 Å beneath it as cut"}, "method": {"name": "r²SCAN on a slab", "program": "dft", "known_error": "In our r²SCAN tests on four faces of Fe and Ni, work functions were 0.25 to 1.0 eV too low, and Fe's mean surface energy matched measurement; other magnets' are untested."}, "notes": ["The slab was started in the crystal's magnetic order, and no other was tried at the face.", "The surface stress is rough: in our test on one face of a metal, it went from 0.8 to 1.9 N/m with the mesh and the thickness.", "The cut isn't flat, but goes round some atoms.", "The cut breaks 39.8 Ca–N (2.35 to 2.62 Å) bonds per nm², for the two new faces together.", "The slab is bare and stoichiometric. A learned potential (PET-OMat) chose its cut and starting positions, from which r²SCAN relaxed it. A reconstruction may have been missed, and no other thickness was tried."], "caution": "The crystal's structure or ground state is in some doubt; see the notes after the results.", "structure": {"cell": {"a": 3.603, "c": 5.96}, "sites": [["Ca", "2a", 0, 0, 0], ["N", "4e", 0, 0, 0.3943]], "relaxed_in": "r²SCAN", "starting_structure": "a calculated one from the Materials Project", "slab": {"atoms": 24, "thickness_A": 12.3, "surface_cell": {"a": 3.6, "b": 6.96, "gamma": 90.0}}}, "values": {"surface_energy_J_per_m2": 0.89, "work_function_eV": 3.4, "tensile_surface_stress_averaged_over_directions_N_per_m": -0.1, "outer_atoms_move_out_from_slab_middle_A": {"N": -0.22}}, "ground_state": {"method": "r²SCAN", "program": "dft", "energy_above_hull_meV_per_atom": 0, "magnetic_order": "antiferromagnetic"}, "notes_on_the_results": {"notes": ["The remaining notes are on the crystal's structure and ground state.", "Only some starts reach its moments, and DFT often gives such a metal moments that the real one lacks, so this one's may not be real.", "The ground state's bands, in r²SCAN, touch or overlap only slightly, and that functional can close a real gap."]}, "run_times": {"this_property": ["The learned potential PET-OMat, first guess at the structure, which DFT may not use (6 atoms): 7 s on 4 vCPUs (AMD EPYC).", "The learned potential PET-OMat, screening and relaxations of candidate slabs, 3 runs (at most 96 atoms): from 37 s (1 face) to 4.3 min (13 faces) on 16 vCPUs (AMD EPYC), summing to 6.3 min.", "r²SCAN relaxation in a fixed cell, 3 runs (spin-polarised, cell with vacuum): from 15 s (12 atoms, 100 k-points, 5 steps) to 80 s (24 atoms, 60 k-points, 6 steps) on 16 vCPUs (AMD EPYC), summing to 2.1 min.", "r²SCAN single point, 6 runs (spin-polarised): from 8 s (6 atoms, 2,475 k-points) to 92 s (24 atoms, 120 k-points, cell with vacuum) on 16 vCPUs (AMD EPYC), summing to 3.2 min.", "r²SCAN single point with band energies (12 atoms, 225 k-points, bands at 23 k-points, spin-polarised, cell with vacuum): 18 s on 16 vCPUs (AMD EPYC).", "Together these used 3.2 vCPU-hours.", "These runs were for 3 cuts of its faces together."]}}